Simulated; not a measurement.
{"formula": "C13H11Cl2N3O3", "space_group": "P2_1", "property": "Bader charges", "method": {"name": "r²SCAN+rVV10, with Bader's analysis of the density", "program": "our DFT code", "known_error": "In our tests on over 100 crystals, our DFT code's and VASP's mean charges of an element differed by 0.01 e in the median, and by about 0.3 e at most, in perchlorates, where our DFT code's match a calculation with all the electrons."}, "notes": ["Sites are numbered by element in the order of the structure's list, and are given only where an element's atoms differ by 0.05 e or more.", "A Bader charge is not an oxidation state: in a salt it's usually smaller, and in an alloy it also counts how the atoms share the space.", "Our own script averages the atoms' charges, and gives any maximum of the density on a bond between two like atoms of a non-metal or metalloid to those atoms.", "The remaining notes are on the crystal's structure and ground state.", "In a crystal of molecules, the gap in r²SCAN+rVV10 was typically 35 to 45% narrower than by G₀W₀ in our tests."], "values": {"mean_charges_e": {"C": 0.31, "H": 0.28, "O": -1.23, "N": -1.0, "Cl": -0.23}, "charges_of_unlike_sites_e": {"C1": 1.5, "C2": 0.05, "C3": 0.07, "C4": 0.07, "C5": -0.04, "C6": -0.02, "C7": 0.64, "C8": -0.06, "C9": 0.02, "C10": 0.64, "C11": 0.57, "C12": 0.01, "C13": 0.57, "H1": 0.53, "H2": 0.63, "H3": 0.17, "H4": 0.62, "H5": 0.09, "H6": 0.1, "H7": 0.11, "H8": 0.07, "H9": 0.09, "H10": 0.08, "H11": 0.64, "N1": -0.88, "N2": -0.83, "N3": -1.28}, "mean_basin_volumes_Å3": {"C": 9.3, "H": 4.6, "O": 18.3, "N": 13.4, "Cl": 28.3}}, "structure": {"cell": {"a": 3.731, "b": 13.213, "c": 13.198, "beta": 94.11}, "sites": [["C", "2a", 0.0433, 0, 0.3779], ["C", "2a", 0.0339, 0.4342, 0.1228], ["C", "2a", 0.0885, 0.5094, 0.1951], ["C", "2a", 0.1692, 0.338, 0.1449], ["C", "2a", 0.1573, 0.4729, 0.7201], ["C", "2a", 0.1831, 0.547, 0.7952], ["C", "2a", 0.2788, 0.4916, 0.2884], ["C", "2a", 0.3123, 0.3786, 0.7426], ["C", "2a", 0.3517, 0.316, 0.237], ["C", "2a", 0.3851, 0.8708, 0.596], ["C", "2a", 0.3553, 0.5239, 0.8889], ["C", "2a", 0.4114, 0.3929, 0.3096], ["C", "2a", 0.4815, 0.3636, 0.8387], ["H", "2a", 0.0298, 0.8489, 0.4329], ["H", "2a", 0.132, 0.1741, 0.5005], ["H", "2a", 0.1187, 0.948, 0.949], ["H", "2a", 0.036, 0.674, 0.3971], ["H", "2a", 0.0633, 0.6206, 0.7805], ["H", "2a", 0.3085, 0.3171, 0.6881], ["H", "2a", 0.2947, 0.7933, 0.5811], ["H", "2a", 0.3752, 0.5803, 0.9489], ["H", "2a", 0.4537, 0.2405, 0.2537], ["H", "2a", 0.3931, 0.7914, 0.1417], ["H", "2a", 0.4845, 0.5402, 0.4147], ["O", "2a", 0.0896, 0.2178, 0.5581], ["O", "2a", 0.1458, 0.0873, 0.3958], ["O", "2a", 0.3308, 0.5675, 0.3548], ["N", "2a", 0.1169, 0.9225, 0.4443], ["N", "2a", 0.3117, 0.9434, 0.5322], ["N", "2a", 0.4968, 0.9341, 0.0888], ["Cl", "2a", 0.0808, 0.1294, 0.8295], ["Cl", "2a", 0.1024, 0.2454, 0.0527]], "relaxed_in": "r²SCAN+rVV10", "starting_structure": "a measured one from the Crystallography Open Database"}, "ground_state": {"method": "r²SCAN+rVV10", "program": "our DFT code", "energy_above_hull_meV_per_atom": 311, "magnetic_order": "none"}, "notes_on_the_results": {"notes": ["The remaining notes are on the crystal's structure and ground state.", "Its volume ends 7% smaller than in the measured structure from which it began. The calculation leaves out thermal and zero-point expansion."]}, "run_times": {"this_property": ["Our DFT code, r²SCAN+rVV10 single point with Bader charges (64 atoms, 64 k-points): 63 s on 16 vCPUs (Intel Xeon)."]}}